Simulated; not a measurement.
{"formula": "Y4IrZn3", "space_group": "P4/mmm", "property": "plasma frequency and Fermi velocity", "method": {"name": "r²SCAN", "program": "The DFT code and BoltzTraP2 26.3.1", "known_error": "In our tests on 28 metals, its plasma frequencies missed the measured ones by 13% in the median and were mostly too high, most of all in the magnets Fe and FeSn, at 1.7 and 2.6 times the measured."}, "notes": ["BoltzTraP2 interpolated the bands from 308 irreducible k-points. The sums over the Fermi surface are at 300 K, without spin–orbit coupling. The plasma frequency is Drude's, unscreened. All electrons are taken to have one mean free path λ, which isn't calculated. Correlations that make electrons heavier are left out."], "values": {"plasma_frequency_eV": 4.27, "rms_fermi_velocity_1e5_m_per_s": 4.84, "resistivity_times_mean_free_path_1e-16_ohm_m2": 13.9, "lowest_plasma_frequency_eV": 3.3, "highest_plasma_frequency_eV": 4.68, "resistivity_times_mean_free_path_along_best_axis_1e-16_ohm_m2": 12.1, "resistivity_times_mean_free_path_along_worst_axis_1e-16_ohm_m2": 19.8}, "structure": {"cell": {"a": 3.518, "c": 14.147}, "sites": [["Y", "2g", 0, 0, 0.1157], ["Y", "2g", 0, 0, 0.3724], ["Ir", "1c", 0.5, 0.5, 0], ["Zn", "1d", 0.5, 0.5, 0.5], ["Zn", "2h", 0.5, 0.5, 0.2479]], "relaxed_in": "r²SCAN", "starting_structure": "a calculated one from the Alexandria database"}, "ground_state": {"method": "r²SCAN", "program": "dft", "energy_above_hull_meV_per_atom": 33, "magnetic_order": "none"}, "notes_on_the_results": {"notes": ["The plasma frequency is 4.68 eV in the ab plane and 3.30 along c, with a root mean square of 4.27. On their own k-mesh, these sums have 0.65 states per eV and atom at the Fermi level.", "The resistivity times λ is 12.1 × 10⁻¹⁶ Ω m² in the ab plane and 19.8 along c, with a harmonic mean of 13.9."]}, "run_times": {"this_property": ["r²SCAN single point with band energies, 2 runs (8 atoms, 256 k-points): 13 s (bands at 57 k-points) and 32 s (bands at 128 k-points) on 4 vCPUs (AMD EPYC).", "r²SCAN single point with band energies, 3 runs (8 atoms, 256 k-points): from 10 s (bands at 308 k-points) to 12 s (bands at 320 k-points) on 16 vCPUs (AMD EPYC), summing to 33 s.", "BoltzTraP2, band interpolation and Boltzmann transport, 3 runs (8 atoms, 8 bands): from 6 s (57 irreducible k-points) to 9 s (308 irreducible k-points) on 4 vCPUs (AMD EPYC), summing to 21 s.", "Together these used 13 vCPU-minutes."]}}